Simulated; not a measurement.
{"formula": "W5B21", "space_group": "P6_3/m", "property": "relaxed structure and ground state", "method": {"name": "revPBE", "program": "dft", "in_general": "The crystal is relaxed with density functional theory in a plane-wave PAW code, using revPBE, a GGA functional, with spin. DFT starts from a learned potential's guess (PET-MAD or PET-OMat) where that lies near the starting structure, and from the starting structure too where the guess goes far. A few collinear magnetic orders are tried wherever a moment survives, and the relaxation keeps the starting symmetry unless such an order lowers it. All this is at 0 K, for perfectly ordered crystals, without zero-point energy, spin–orbit coupling, a Hubbard U or long-range dispersion forces.", "caveats": ["The compound usually called WB₄ is really about WB₄.₂, with triangles of B in place of a third of the W on one site, at random. This is an ordered model of it. Stoichiometric WB₄, made under high pressure, is calculated apart."]}, "structure": {"cell": {"a": 9.033, "c": 6.385}, "sites": [["W", "2a", 0, 0, 0.25], ["W", "2c", "1/3", "2/3", 0.25], ["W", "6h", -0.0016, 0.3352, 0.25], ["B", "6h", 0.548, 0.3364, 0.25], ["B", "12i", 0.1106, 0.2225, 0.0017], ["B", "12i", 0.1109, 0.554, -0.0052], ["B", "12i", 0.2197, 0.4439, -0.0041]], "relaxed_in": "revPBE", "starting_structure": "a guess, made by ordering the partly filled sites of the structure that Lech et al. measured in 2015", "before_relaxation": {"space_group": "P6_3/m", "cell": {"a": 9.008, "c": 6.336}, "sites": [["W", "2a", 0, 0, 0.25], ["W", "2c", "1/3", "2/3", 0.25], ["W", "6h", 0, 0.3333, 0.25], ["B", "6h", 0.5479, 0.3333, 0.25], ["B", "12i", 0.1106, 0.2211, 0], ["B", "12i", 0.1122, 0.5561, 0], ["B", "12i", 0.2228, 0.4455, 0]]}}, "values": {"volume_Å3_per_atom": 8.68, "density_g_per_cm3": 8.44, "formation_energy_eV_per_atom": -0.228, "band_gap_eV": 0.0, "magnetic_order": "none"}, "notes_on_the_results": {"notes": ["Relaxed W₅B₂₁: space group P6_3/m, 52 atoms in the primitive cell, 8.68 Å³ per atom, 8.44 g/cm³", "Neighbours: W1 and W2 have 12 B at 2.35 to 2.38 Å and 3 W at 3.01 to 3.03 Å. W3 has 14 B at 2.33 to 2.65 Å and 2 W at 3.01 and 3.03 Å. B1 has 6 B (2 at 1.82, 2 at 1.85 and 2 at 1.88 Å) and 2 W at 2.59 and 2.65 Å. B2 has 3 B (1 at 1.73 and 2 at 1.74 Å) and 4 W (1 at 2.35, 2 at 2.37 and 1 at 2.38 Å). B3 and B4 have 4 B at 1.71 to 1.85 Å and 3 W at 2.33 to 2.38 Å.", "Formation energy: −0.228 eV per atom, from bcc W (space group Im-3m) and α-rhombohedral B (space group R-3m).", "Magnetism: no moments. No lower state came from starting with parallel or opposed spins.", "Band gap (revPBE): none, so it is a metal. The density of states at the Fermi level, averaged over about 0.1 eV, is 0.12 per eV per atom."]}, "run_times": {"this_calculation": ["The learned potential PET-MAD, first guess at the structure, which DFT may not use (52 atoms): 17 s on 4 vCPUs (Intel Xeon).", "revPBE single point (52 atoms, 36 k-points, spin-polarised): 33 s on 4 vCPUs (AMD EPYC).", "revPBE single point, 10 runs: from 7 s (52 atoms, 96 k-points, light settings) to 72 s (104 atoms, 48 k-points, spin-polarised, light settings) on 16 vCPUs, summing to 4.2 min.", "revPBE relaxation (52 atoms, 150 k-points, 6 steps): 17 s on 16 vCPUs (AMD EPYC).", "revPBE single point with band energies (52 atoms, 150 k-points, bands at 96 k-points): 36 s on 16 vCPUs (AMD EPYC).", "Together these used 85 vCPU-minutes."]}}